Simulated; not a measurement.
{"formula": "NaLaMgH6", "space_group": "P3", "property": "electric field gradients and quadrupole couplings", "method": {"name": "r²SCAN", "program": "dft", "known_error": "In our tests on 74 crystals, 83 quadrupole couplings of various elements lay typically 10% from the measured ones, and within 25% four times in five, though small ones can be far off."}, "notes": ["The gradients are for atoms at rest. Vzz is the tensor's principal value of largest size. A coupling is the size of eQVzz/h, for the isotope's tabulated quadrupole moment Q (Stone, IAEA, INDC(NDS)-0833, 2021). A site's number counts its element's sites in the structure's order.", "Our tests had no ²H.", "The remaining notes are on the crystal's structure and ground state.", "The gap in r²SCAN is typically 20 to 30% too narrow, by our tests."], "caution": "Some of these results are doubtful; see the notes after them.", "structure": {"cell": {"a": 5.387, "c": 3.968}, "sites": [["Na", "1a", 0, 0, 0], ["La", "1b", "1/3", "2/3", 0.4764], ["Mg", "1c", "2/3", "1/3", 0.7969], ["H", "3d", 0.0463, 0.4586, 0.975], ["H", "3d", 0.3339, 0.2243, 0.5032]], "relaxed_in": "r²SCAN", "starting_structure": "a calculated one, made by putting other elements into a structure from the Materials Project or the Crystallography Open Database and relaxing it with the learned potential PET-OMat"}, "values": {"sites": {"Na": {"Vzz_1e21_V_per_m2": -0.011, "asymmetry": 0.0, "Vzz_axis": "along c", "isotope": "23Na", "quadrupole_coupling_size_MHz": 0.026, "highest_NQR_line_MHz": 0.013}, "La": {"Vzz_1e21_V_per_m2": -9.76, "asymmetry": 0.0, "isotope": "139La", "quadrupole_coupling_size_MHz": 48.6, "highest_NQR_line_MHz": 10.4}, "Mg": {"Vzz_1e21_V_per_m2": 1.31, "asymmetry": 0.0, "isotope": "25Mg", "quadrupole_coupling_size_MHz": 6.31, "highest_NQR_line_MHz": 1.89}, "H1": {"Vzz_1e21_V_per_m2": 0.33, "asymmetry": 0.77, "isotope": "2H", "quadrupole_coupling_size_MHz": 0.023, "highest_NQR_line_MHz": 0.021}, "H2": {"Vzz_1e21_V_per_m2": -0.26, "asymmetry": 0.83, "isotope": "2H", "quadrupole_coupling_size_MHz": 0.018, "highest_NQR_line_MHz": 0.018}}}, "ground_state": {"method": "r²SCAN", "program": "dft", "energy_above_hull_meV_per_atom": 24, "magnetic_order": "none"}, "notes_on_the_results": {"notes": ["Where the asymmetry is near 1, Vzz's sign and axis say little."]}, "run_times": {"this_property": ["r²SCAN single point with electric field gradients (9 atoms, 384 k-points): 16 s on 4 vCPUs (Intel Xeon)."]}}